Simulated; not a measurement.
{"formula": "Sr6ZnRu2O12", "space_group": "C2/m", "property": "relaxed structure and formation energy", "method": {"name": "r²SCAN", "program": "dft", "known_error": "On oxides and halides in our tests, it missed measured formation enthalpies by 0.07 eV per atom and volumes by 1% on average. Its competing phases and elements may have used any of our builds. Put on one zero, their energies agreed within 0.13 meV per atom in nine of ten, but about one magnetic run in fifty ended in another state."}, "notes": ["A learned potential took the relaxation's first steps, and DFT finished it. No distortion of lower symmetry was looked for, except any that an order of spins or orbitals brings, so the crystal may be unstable against one.", "The hull is built from a list of measured and predicted phases of these elements, in the same method. Most of those were relaxed by a learned potential and then loosely by DFT, which in a few left the potential's cell as it was.", "In our tests the cohesive energies of 22 transition metals missed by 0.4 eV per atom on average, and a compound carries its elements' errors in proportion.", "A label such as Sr1 counts that element's sites, in the structure's order.", "The formation energy is relative to fcc Sr (ferromagnetic in r²SCAN, unlike the real metal; the moments lower that metal by about 8 meV per Sr atom), hcp Zn, hcp Ru and O₂ molecules.", "Our list of phases has no other structure of this formula, so none was compared.", "The relaxed crystal is itself among the listed phases, one from the Materials Project.", "The calculation leaves out spin–orbit coupling, which is strong on Ru, and can change or remove the moments, and with them the order and any gap.", "r²SCAN can choose the wrong magnetic order, or give one to a crystal that really has none."], "caution": "Some of these results are doubtful; see the notes after them.", "structure": {"cell": {"a": 16.658, "b": 5.558, "c": 6.867, "beta": 113.82}, "sites": [["Sr", "4i", 0.1126, 0, 0.7093], ["Sr", "4i", 0.2079, 0, 0.2901], ["Sr", "4i", 0.4516, 0, 0.7136], ["Zn", "2a", 0, 0, 0], ["Ru", "4i", 0.3331, 0, 0.0012], ["O", "4e", 0.25, 0.25, 0], ["O", "4i", 0.0559, 0, 0.3294], ["O", "4i", 0.2799, 0, 0.6825], ["O", "4i", 0.385, 0, 0.3173], ["O", "8j", 0.0872, 0.2609, 0]], "relaxed_in": "r²SCAN", "before_relaxation": {"source": "a calculated one from the Materials Project", "space_group": "C2/m", "cell": {"a": 16.497, "b": 5.495, "c": 6.933, "beta": 113.34}, "sites": [["Sr", "4i", 0.1109, 0, 0.7066], ["Sr", "4i", 0.2076, 0, 0.2958], ["Sr", "4i", 0.4521, 0, 0.7151], ["Zn", "2a", 0, 0, 0], ["Ru", "4i", 0.3294, 0, 0.0023], ["O", "4e", 0.25, 0.25, 0], ["O", "4i", 0.0552, 0, 0.3299], ["O", "4i", 0.2794, 0, 0.6809], ["O", "4i", 0.386, 0, 0.3192], ["O", "8j", 0.0883, 0.2612, 0.0009]]}}, "values": {"formation_energy_eV_per_atom": -2.409, "energy_above_hull_meV_per_atom": 0, "cohesive_energy_eV_per_atom": 5.21, "band_gap_eV": 1.48, "density_g_per_cm3": 5.63, "volume_Å3_per_atom": 13.85, "magnetic_order": "antiferromagnetic", "kind_of_order_is_decided_in_this_method": true, "net_moment_μB_per_formula_unit": 0.0, "dimensions_of_bonding": 3, "is_polar": false, "nearest_neighbours_Å": {"Ru–O": 1.88, "Zn–O": 2.05, "Sr–O": 2.39}, "neighbours": {"Sr1, Sr2 and Sr3": "9 O at 2.39 to 2.88 Å", "Zn": "6 O (4 at 2.05 and 2 at 2.07 Å) [ZnO₆ octahedron]", "Ru": "6 O at 1.88 to 2.00 Å [RuO₆ octahedron]", "O1": "2 Ru at 1.96 Å (180° apart) and 4 Sr (2 at 2.73 and 2 at 2.74 Å)", "O2": "1 Zn at 2.07 Å and 5 Sr at 2.39 to 2.79 Å", "O3": "1 Ru at 2.00 Å and 5 Sr (1 at 2.47 and 4 at 2.78 to 2.87 Å)", "O4": "1 Ru at 1.99 Å and 5 Sr at 2.49 to 2.88 Å", "O5": "1 Ru at 1.88 Å, 1 Zn at 2.05 Å (Ru–O–Zn 180°) and 4 Sr at 2.62 to 2.67 Å"}, "shortest_distances_of_other_pairs_Å": {"Sr–Zn": 3.22, "Sr–Ru": 3.31, "Sr–Sr": 3.6, "Ru–Ru": 3.92, "Zn–Ru": 3.93}, "lowest_mixture_of_other_formulas": [{"formula": "Sr4Ru2O9", "space_group": "P321", "share_of_atoms": 0.714, "formation_energy_eV_per_atom": -2.319, "structure_is_from": "the Materials Project"}, {"formula": "SrZnO2", "space_group": "Pnma", "share_of_atoms": 0.191, "formation_energy_eV_per_atom": -2.323, "structure_is_from": "the Materials Project"}, {"formula": "SrO", "space_group": "Fm-3m", "share_of_atoms": 0.095, "formation_energy_eV_per_atom": -2.976, "structure_is_from": "the Materials Project"}], "energy_above_that_mixture_meV_per_atom": -27}, "notes_on_the_results": {"notes": ["Through its 9 O, Sr1 shares faces with 5 Sr, 1 Zn and 3 Ru, edges with 4 Sr, and corners with 8 Sr and 1 Zn. Through its 9 O, Sr2 shares faces with 5 Sr, 1 Zn and 3 Ru, edges with 4 Sr, and corners with 8 Sr and 1 Ru. Through its 9 O, Sr3 shares faces with 5 Sr, 2 Zn and 2 Ru, edges with 4 Sr, and corners with 8 Sr and 1 Ru. Through its 6 O, Zn shares faces with 8 Sr, and corners with 2 Sr and 4 Ru. Through its 6 O, Ru shares faces with 8 Sr, and corners with 2 Sr, 2 Zn and 2 Ru (Ru–O–Ru 180°).", "Whether the band gap is direct is left open, since the calculated cell is nearly 3 copies of a smaller one, whose bands it folds together.", "Without a U, the gap in r²SCAN of a compound with moments on an open d shell can be several times too narrow."]}, "run_times": {"relaxation_and_ground_state": ["The learned potential PET-MAD, first guess at the structure, which DFT may not use (21 atoms): 12 s on 4 vCPUs (AMD EPYC).", "r²SCAN single point, 2 runs (21 atoms): 13 s (48 k-points, light settings) and 21 s (36 k-points, spin-polarised) on 4 vCPUs (AMD EPYC).", "r²SCAN single point, 20 runs (spin-polarised): from 8 s (21 atoms, 64 k-points, light settings) to 41 s (21 atoms, 196 k-points) on 16 vCPUs, summing to 6.0 min.", "r²SCAN relaxation, 4 runs: from 22 s (21 atoms, 72 k-points, 7 steps) to 30 s (42 atoms, 24 k-points, spin-polarised, 7 steps) on 16 vCPUs (AMD EPYC), summing to 1.7 min.", "r²SCAN single point with band energies, 3 runs (21 atoms, 196 k-points, spin-polarised): from 49 s (bands at 25 k-points) to 71 s (bands at 85 k-points) on 16 vCPUs (AMD EPYC), summing to 2.9 min.", "Together these used 2.9 vCPU-hours."]}}